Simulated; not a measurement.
{"formula": "Sr2ZnTe2F2", "space_group": "P-4m2", "property": "effective masses", "method": {"name": "r²SCAN without spin–orbit coupling or phonons, as the bare bands' conductivity masses, averaged over each edge's carriers at 300 K", "program": "The DFT code and BoltzTraP2 26.3.1", "known_error": "In our tests against HSE06 with spin–orbit coupling, r²SCAN's mean masses were 8% off for the electrons of 12 semiconductors and 13% off for the holes of nine, which were mostly too light."}, "notes": ["A carrier's mass is the harmonic mean over directions.", "The distance to the next band is the least at one k-point, among the states within 0.1 eV of the edge.", "Spin–orbit coupling on its heavy atoms can change the masses markedly.", "Values are capped at 50 mₑ. A heavier mass is only rough, and the interpolation's noise can make it far too light.", "Coordinates of k are in the reciprocal axes of the conventional cell.", "The remaining notes are on the crystal's structure and ground state.", "The gap in r²SCAN is typically 20 to 30% too narrow, by our tests.", "With spin–orbit coupling a gap in r²SCAN is usually too narrow, so it needn't be nearer the real one than the gap without."], "caution": "Some of these results are doubtful; see the notes after them.", "structure": {"cell": {"a": 4.24, "c": 9.348}, "sites": [["Sr", "2g", 0, 0.5, 0.3569], ["Zn", "1a", 0, 0, 0], ["Te", "2g", 0, 0.5, 0.8273], ["F", "1c", 0.5, 0.5, 0.5], ["F", "1d", 0, 0, 0.5]], "relaxed_in": "r²SCAN", "starting_structure": "a calculated one from the Open Quantum Materials Database"}, "values": {"electron_mass_mₑ": 0.28, "electron_masses_by_direction_mₑ": {"in the ab plane": 0.23, "along c": 0.54}, "electron_density_of_states_mass_mₑ": 0.29, "effective_density_of_conduction_states_at_300_K_per_cm3": 3.9e+18, "conduction_bottom_at": "Γ", "distance_to_the_next_conduction_band_eV": 0.39, "hole_mass_mₑ": 0.87, "hole_masses_by_direction_mₑ": {"in the ab plane": 0.58, "along c": "over 50"}, "hole_density_of_states_mass_mₑ": 11, "effective_density_of_valence_states_at_300_K_per_cm3": 8.6e+20, "valence_top_at": "near k = (0.29, 0, 0)", "distance_to_the_next_valence_band_eV": 0.0}, "ground_state": {"method": "r²SCAN", "program": "dft", "energy_above_hull_meV_per_atom": 26, "magnetic_order": "none"}, "notes_on_the_results": {"notes": ["Holes, whose edge lies at a point near k = (0.29, 0, 0): 0.58 mₑ in the ab plane and 170 along c, with a harmonic mean of 0.87. Their density-of-states mass, with all bands and valleys, is 10.6 mₑ. At the edge's own wavevector, the next band lies 0.83 eV lower. Among the states within 0.1 eV of the edge, that vertical distance falls to zero.", "With spin–orbit coupling the valence top is at Γ, so the holes' masses may differ from these."]}, "run_times": {"this_property": ["r²SCAN single point with band energies, 2 runs (7 atoms, 64 k-points): 14 s (bands at 40 k-points) and 29 s (bands at 135 k-points) on 4 vCPUs (AMD EPYC).", "r²SCAN single point with band energies, 4 runs (7 atoms, 64 k-points): from 8 s (bands at 244 k-points) to 17 s (bands at 320 k-points) on 16 vCPUs (AMD EPYC), summing to 46 s.", "BoltzTraP2, band interpolation and Boltzmann transport (7 atoms, 4 bands, 635 irreducible k-points): 17 s on 4 vCPUs (AMD EPYC).", "Together these used 16 vCPU-minutes."]}}